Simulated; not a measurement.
{"property": "XPS core-level shifts at a defect", "host": "monoclinic HfO₂", "formula": "HfO2", "space_group": "P2_1/c", "defect": "N on a site of O next to S on a site of O", "symbol": "N_O–S_O(-1)", "charge": -1, "series": ["Core-level shifts of S in monoclinic HfO₂", "Core-level shifts of N in monoclinic HfO₂", "Core-level shifts of the host's atoms around a guest on a site of O next to S on a site of O in monoclinic HfO₂"], "method": "Every value is calculated by DFT, and not measured, in the plane-wave PAW program VASP 6.6.1. The cell has 144 sites, on a lattice from r²SCAN in our DFT code, with one mean-value k-point, a cutoff of 410 eV and the PAW files Hf_sv_GW, N, O and S_GW. The start is the lowest state of this charge in an earlier search of many sites, shapes and spins, in r²SCAN and HSE06. Its relaxation is in the meta-GGA r²SCAN, as a closed shell. That state's bonds, charges and core levels are used to choose at most three atoms, within 5.5 Å of the defect. On that structure, r²SCAN, the screened hybrid HSE06 and the GGA PBEsol give each one's binding energy as the difference of two total energies (ΔSCF), without and with a whole core hole. Its electron leaves the cell, the valence electrons relax, and the atoms and the other core electrons are held. The hole has no spin, and there is no spin–orbit coupling. Such an energy holds a constant of the PAW file, so only its shift is given, from a reference in the same supercell. Our own code aligns each cell with the perfect one by its far atoms' core levels, and takes out the potential of a charged defect's images, as Kumagai and Oba's point charges (Phys. Rev. B 89, 195205) in the crystal's calculated static permittivity. Bader charges are from critic2, with the smooth valence density summed in the whole density's basins, so they can differ from all-electron ones. The warm-ups start from neutral atoms' density, which in a charged cell draws a harmless warning from VASP's mixer (BRMIX).", "definitions": "A positive shift is to a higher binding energy. It's that between two peaks of one sample, with one Fermi level, in the limit of few defects. A defect that moves the Fermi level also moves all the peaks together, which isn't counted. A charged defect's own potential is counted, with no screening by free carriers or by a nearby defect of the other sign. The initial-state part is from the Kohn–Sham core level in the ground state, and the screening part is the rest, which is negative where the electrons screen the hole better than at the reference. The final state is the one that an SCF with a closed shell reached, and there are no satellites, widths or intensities. Few atoms lie beside a dilute defect, so a shift doesn't show that its peak could be seen. A small v is a vacancy.", "lab_check": "This method missed its lab check, whose mark was a mean miss of 25%. On 36 shifts of a host's atom with one or two known bonds changed, r²SCAN's mean miss was 0.63 eV, or 56% of the measured shifts' mean size (59% in HSE06 and 52% in PBEsol). Of the 34 that were measured at 0.3 eV or more, it gave 33 the right sign and 1 almost no shift, but it gave the smaller shift of Si–H in silicon the wrong sign. All are lines of O, C, Si, Ge or As, so no metal's line was checked, and none was measured at a lone defect in a bulk crystal. They are of the same bond at a surface, at an interface or in a film, where its strain, screening and charge differ. Our shift was too large in 13 of the 14 where our defect was charged (mostly O–H), and too small in 15 of the 22 where it was neutral. On 6 shifts between two forms of a guest, mostly in heavily doped or implanted samples, r²SCAN's mean miss was 2.55 eV (89%), with every sign right. Most of that miss is from two shifts in SiO₂ between forms of opposite charge, which it made about 2.5 times too large.", "known_error": "In our tests in r²SCAN, a cell about twice as large moved 35 shifts at 16 charged defects by a mean 0.02 eV (1.5% of their mean size) and at most 0.08, and 12 shifts at 6 neutral ones by a mean 0.04 eV (6%) and at most 0.15, at a deep defect in silicon. A cutoff of 600 eV with harder PAW files for the light elements moved 20 shifts by a mean 0.01 eV (0.7%). Like atoms' core levels in the perfect cells differ by up to 0.04 eV, and mostly by under 0.01, so a shift of under 0.1 eV means little. Searching 61 defects again, with three times the random moves, found a lower state at 7 of their 183 stable charges (4%).", "notes": ["A list of an atom's neighbours stops at twelve or fourteen, and may skip mere contacts, so more atoms can lie within its range of lengths.", "In our tests on a few gas molecules, the frozen core of this PAW file for S made S 2p shifts about 6% larger than all-electron ΔSCF's in PySCF.", "In our tests on a few gas molecules, this PAW file for Hf, with its frozen core, made Hf 4f shifts from the HfO₂ molecule's line about 0.3 eV (19%) larger than all-electron ΔSCF's in PySCF."], "lines": [{"line": "S 2p", "atom": "S1", "which": "the defect's own S", "neighbours_in_r²SCAN": "5 Hf at 2.37 to 3.18 Å and 8 O at 2.67 to 3.01 Å", "Bader_charge_in_r²SCAN_e": -1.12, "against": "the line of S_O(0) in the same crystal", "shift_eV": {"r²SCAN": -0.19, "HSE06": -0.19, "PBEsol": -0.19}, "agreement_between_methods": "The three methods agree on the sign. They span 0.00 eV, or 0% of their mean size.", "parts_in_r²SCAN_eV": {"initial_state": -0.18, "screening": -0.01}, "alignment_and_images_included_in_r²SCAN_eV": -0.17, "reference_sites_in_r²SCAN": [{"neighbours": "5 Hf at 2.37 to 3.18 Å and 8 O at 2.68 to 3.00 Å", "Bader_charge_e": -1.11}]}, {"line": "N 1s", "atom": "N2", "which": "the defect's own N", "neighbours_in_r²SCAN": "4 Hf at 2.11 to 2.19 Å and 4 O at 2.55 to 2.71 Å", "Bader_charge_in_r²SCAN_e": -1.69, "against": "the line of N_O(-1) in the same crystal", "shift_eV": {"r²SCAN": 0.09, "HSE06": 0.1, "PBEsol": 0.09}, "agreement_between_methods": "The three methods agree that it's within 0.1 eV of zero. They span 0.01 eV.", "parts_in_r²SCAN_eV": {"initial_state": 0.12, "screening": -0.03}, "alignment_and_images_included_in_r²SCAN_eV": 0.08, "reference_sites_in_r²SCAN": [{"neighbours": "4 Hf at 2.10 to 2.17 Å and 4 O at 2.57 to 2.70 Å", "Bader_charge_e": -1.7}]}, {"line": "Hf 4f", "atom": "Hf4", "which": "the Hf whose bonds the defect changes most, or one of several such, which is on or near a site of its own, 2.1 Å from the nearest part of the defect", "neighbours_in_r²SCAN": "5 O at 2.10 to 2.22 Å, 1 N at 2.12 Å and 1 S at 2.38 Å", "Bader_charge_in_r²SCAN_e": 2.5, "against": "the line of Hf in the perfect crystal", "shift_eV": {"r²SCAN": -0.82, "HSE06": -0.84, "PBEsol": -0.79}, "agreement_between_methods": "The three methods agree on the sign. They span 0.05 eV, or 6% of their mean size.", "parts_in_r²SCAN_eV": {"initial_state": -0.57, "screening": -0.25}, "alignment_and_images_included_in_r²SCAN_eV": -0.09, "reference_sites_in_r²SCAN": [{"neighbours": "7 O at 2.04 to 2.25 Å", "Bader_charge_e": 2.65}]}], "structure_in_r²SCAN": {"shape": "One S lies 0.71 Å from a 3-fold site of O, with 4 Hf at 2.37 to 3.04 Å and 8 O at 2.67 to 3.01 Å. One N lies on a 4-fold site of O, with 4 Hf at 2.11 to 2.19 Å and 4 O at 2.55 to 2.71 Å. Those two atoms are 3.50 Å apart. The site of O that holds S is of kind 2 of 2, which has 3 Hf at 2.04 to 2.14 Å in the perfect crystal. The site of O that holds N is of kind 1 of 2, which has 4 Hf at 2.14 to 2.25 Å in the perfect crystal.", "largest_force_eV_per_Å": 0.02, "triplet_above_the_closed_shell_at_this_structure_and_k_point_eV": 4.19, "nearest_and_most_shifted_atoms": {"columns": "atom, x, y and z (Å from the defect's middle), Bader charge (e), and initial-state shift (eV; Hf 4f, N 1s, O 1s and S 2p) from its own site in the perfect crystal, or for one of the defect's own atoms from its reference", "rows": ["S1 -1.540 -0.413 0.720 -1.12 -0.18", "N2 1.540 0.413 -0.719 -1.69 +0.12", "Hf3 0.893 1.862 -2.115 +2.60 -0.43", "Hf4 0.706 -1.158 0.432 +2.50 -0.57", "Hf5 3.085 -0.646 -1.735 +2.59 -0.51", "Hf6 2.637 1.462 0.862 +2.60 -0.47", "Hf7 -2.608 1.690 0.975 +2.54 -0.24", "Hf8 -2.024 -0.732 -1.754 +2.58 -0.08", "O9 3.887 -0.023 0.187 -1.30 -0.34", "O10 2.023 2.995 -0.523 -1.35 -0.24", "O11 -0.546 -2.871 1.069 -1.29 -0.48", "O12 1.114 0.343 1.930 -1.35 -0.23", "O13 -3.603 0.485 -0.767 -1.36 -0.18", "O14 1.960 0.369 -3.397 -1.35 -0.21", "O15 -1.882 1.087 3.012 -1.29 -0.32", "O16 -3.150 -2.310 -0.580 -1.35 -0.20", "O17 4.826 -1.746 -1.437 -1.30 -0.29"]}, "references": {"N_O(-1)": "One N lies on a 4-fold site of O, with 4 Hf at 2.10 to 2.17 Å and 4 O at 2.57 to 2.70 Å. The site of O that holds N is of kind 1 of 2, which has 4 Hf at 2.14 to 2.25 Å in the perfect crystal.", "S_O(0)": "One S lies 0.70 Å from a 3-fold site of O, with 4 Hf at 2.37 to 3.05 Å and 8 O at 2.68 to 3.00 Å. The site of O that holds S is of kind 2 of 2, which has 3 Hf at 2.04 to 2.14 Å in the perfect crystal."}, "primitive_cell_Å": ["5.1136 0.0000 -0.0068", "0.0000 5.1816 0.0000", "-0.8647 0.0000 5.2237"], "supercell_matrix": [[-1, 2, -1], [1, 2, 1], [2, -1, -1]], "nearest_image_Å": 12.4}, "run_times": ["r²SCAN relaxation in VASP, with core levels and a triplet's single point, 3 runs (144 atoms): 472 to 733 s each on 16 vCPUs (AMD EPYC).", "r²SCAN relaxation of the perfect cell in VASP, with core levels and Bader charges (144 atoms): 341 s on 16 vCPUs (AMD EPYC).", "r²SCAN single point in VASP, and its Bader charges in critic2, 4 runs (144 atoms): 218 to 348 s each on 16 vCPUs (AMD EPYC, Intel Xeon).", "r²SCAN single points without a core hole and with each, in VASP, from a semilocal warm-up, 5 runs (144 atoms): 305 to 1,160 s each on 16 vCPUs (AMD EPYC, Intel Xeon).", "HSE06 single point without a core hole, in VASP, from a semilocal warm-up, 4 runs (144 atoms): 1,096 to 1,598 s each on 16 vCPUs (AMD EPYC, Intel Xeon).", "HSE06 single point with a core hole, in VASP, from a semilocal warm-up, 8 runs (144 atoms): 1,254 to 3,415 s each on 16 vCPUs (AMD EPYC, Intel Xeon).", "PBEsol single points without a core hole and with each, in VASP, from a semilocal warm-up, 5 runs (144 atoms): 185 to 697 s each on 16 vCPUs (AMD EPYC).", "PBEsol single point without a core hole, in VASP, from a semilocal warm-up (144 atoms): 222 s on 16 vCPUs (AMD EPYC)."]}